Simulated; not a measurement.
{"formula": "ScMo2", "space_group": "P6_3/mmc", "property": "optical response and colour of a metal", "method": {"name": "r²SCAN", "program": "dft", "known_error": "In our tests on 21 metals, its reflectance near 633 nm missed the measured one by 4 percentage points in the median, but by 19 to 28 in copper, TiN and AuAl₂, and in an earlier test by 38 in VN."}, "notes": ["The spectrum is that of independent particles, without local fields or spin–orbit coupling. The free electrons' damping isn't calculated, but taken as 0.1 eV. The transitions between bands are smeared by 0.1 eV, and their lifetimes, which would smooth peaks and dips, are left out.", "A reflectance is a flat surface's at normal incidence, and the colour is that of its mirror reflection in daylight. They and ε are means over polarisations. The film is free-standing and has that mean ε, and the sunlight is AM1.5G. The sphere is far smaller than the wavelength, and a value for a range is a mean over photon energy.", "The lowest plasmon is taken as the first energy at which ε₁ rises through zero with an ε₂ under 2, or under 5 if that zero is sharp. The strongest peak of energy loss can lie far higher. Over 8 eV ε₁ often grazes zero, so the plasmon can be many eV wide, and another zero could have counted. Its energy hasn't been tested against measurement."], "caution": "The crystal's structure or ground state is in some doubt; see the notes after the results.", "values": {"unscreened_plasma_energy_of_free_electrons_eV": 4.89, "least_unscreened_plasma_energy_over_polarisations_eV": 3.71, "polarisation_of_plasmon_and_onset": "across c", "lowest_plasmon_eV": 10.21, "interband_onset_eV": null, "reflectance_percent": {"450 nm": 57, "550 nm": 61, "633 nm": 67, "650 nm": 68}, "permittivity_at_633_nm": {"ε1": -12, "ε2": 26}, "interband_ε2": {"0.5 eV": 102, "0.75 eV": 57, "1 eV": 47, "1.25 eV": 45, "1.5 eV": 39, "2 eV": 24, "3 eV": 19, "5 eV": 13}, "plasmonic_quality_−ε1/ε2_at_633_nm": 0.45, "colour_CIELAB": {"L*": 82, "a*": 4, "b*": 4, "C*": 6}, "sunlight_absorbed_by_an_opaque_piece_percent": 33, "daylight_through_a_10_nm_film_percent": 20, "width_of_hyperbolic_range_eV": 0.0, "absorption_of_a_small_sphere_in_water_um2_per_um3": {"400 to 700 nm": 12, "700 to 1350 nm": 3.4}, "mean_interband_ε2_from_800_to_2500_nm": 53}, "structure": {"cell": {"a": 5.397, "c": 8.605}, "sites": [["Sc", "4f", "1/3", "2/3", 0.0619], ["Mo", "2a", 0, 0, 0], ["Mo", "6h", 0.829, 0.658, 0.25]], "relaxed_in": "r²SCAN", "starting_structure": "a calculated one from the Open Quantum Materials Database"}, "ground_state": {"method": "r²SCAN", "program": "dft", "energy_above_hull_meV_per_atom": 37, "magnetic_order": "none"}, "notes_on_the_results": {"notes": ["The free electrons' plasma energy is 4.89 eV (5.4 across c and 3.7 along c). The plasmon is given for light polarised across c, where the crystal conducts best. With the transitions between bands, the lowest plasmon lies at 10.21 eV, where that polarisation's ε₁ rises through zero and ε₂, with the free electrons' part, is 1.2.", "For light polarised across c, the ε₂ of the transitions between bands is already over 1 at 0.3 eV, the lowest energy that is looked at, so no onset is given. A clear window, in which it stays under 1 just above the plasmon, is looked for only where the plasmon lies under 5 eV.", "At 633 nm, depending on the polarisation, it reflects 67% across c and 69% along c, a contrast of 3 points by the unrounded values.", "The absorption of a small sphere of it in water has no strong, clear peak between 0.5 and 5 eV, but rises to 41 μm² per μm³ by 5 eV. The sphere's plasmon needs ε₁ near −3.5 and a small ε₂.", "From 0.97 eV to 1.06 eV, ε₁ is negative for one polarisation and positive for another. But to count as hyperbolic it has to be larger in size than ε₂ in both, and no such range is 0.05 eV wide. Within that stretch it comes nearest at 1.03 eV, where ε is −18 + 42i across c and 0.53 + 63i along c.", "The remaining notes are on the crystal's structure and ground state.", "Another structure of this formula, one from OQMD in space group Fd-3m, lies 15 meV per atom below the crystal."]}, "run_times": {"this_property": ["r²SCAN single point with independent-particle optics (12 atoms, 320 k-points, 205 bands, k·p interpolation between the k-points): 87 s on 4 vCPUs (AMD EPYC)."]}}